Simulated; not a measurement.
{"formula": "Tm2Ti2O7", "space_group": "Fd-3m", "property": "point defect", "of": {"defect": "O vacancy", "site": ["O", "48f", 0.4176, 0.125, 0.125]}, "method": {"name": "r²SCAN supercell at one k-point, searched from several starting structures in PBEsol, corrected for its size, and set against HSE06's band edges", "program": "VASP 6.6.1, with our DFT code for the band edges and the permittivity, and pydefect 0.10.1 for the correction", "known_error": "Seven anion vacancies' levels were 0.6 eV from measured ones on average; formation energies were 0.5 eV off for Schottky and Frenkel pairs, nearly all in halides, and a like calculation of neutral oxygen vacancies was 0.8 eV off."}, "notes": ["Aligned by the mean electrostatic potential, HSE06's valence-band top lies 0.69 eV below r²SCAN's, and its conduction-band bottom 0.55 eV above r²SCAN's, whose gap is 3.17 eV with the supercell's settings. The 4f electrons of Tm are held in the core, so any band edge, level or trapping that they would bring is left out. Unless it is said below, a deep level stays put while those edges move, so its depth changes by that edge's shift.", "In such a compound of Ti, HSE06's gap may be too wide as well as too narrow, and the levels' depths err with it. The edges' error also passes into the formation energies of charged states, and of those with a shallow or localised carrier.", "The remaining notes are on the crystal's structure and ground state.", "A real form can lie above another if it is made at high pressure or temperature. DFT can also misrank two forms, as r²SCAN puts rutile above anatase, and hcp Co above bcc.", "Tm is calculated as trivalent, with its 4f electrons held in the core, so their moment and levels are left out. Its PAW file is pslibrary's, regenerated with an added f projector that was set by agreement with VASP.", "Tm's empty 4f level may really lie below the conduction band, and narrow the gap.", "The gap in r²SCAN is usually too narrow, unless a real 4f level lies inside it."], "caution": "Some of these results are doubtful; see the notes after them.", "values": {"host_band_gap_eV": 4.41, "stable_charges": [2, 0], "further_charges_may_be_stable": true, "transition_levels": [{"charges": "+2/0", "above_valence_band_eV": 3.57, "below_conduction_band_eV": 0.84}], "formation_energy_with_fermi_level_at_valence_band_top_eV": {"+2": -5.44, "+1": -1.76, "0": 1.69}, "formation_energy_with_fermi_level_in_mid_gap_eV": -1.03, "growth_for_these_energies": {"favours_the_defect": "most", "chemical_potentials_from_elements_at_0_K_eV": {"O": -3.41}, "in_equilibrium_with": ["solid Tm₂TiO₅ from the Materials Project", "solid Tm₃Ti₄O₁₂ (structure by analogy)"]}, "opposite_growth": {"chemical_potentials_from_elements_at_0_K_eV": {"O": -1.1}, "in_equilibrium_with": ["O₂ gas at 1000 K and 1 bar"], "adds_to_formation_energy_eV": 2.31}, "capture_of_a_carrier": {"charge_before": 0, "captures": "hole", "zero_phonon_line_eV": 3.45, "relaxation_energy_eV": 0.97, "mean_phonon_energy_meV": 56, "huang_rhys_factor": null, "classical_barrier_to_nonradiative_capture_eV": 1.58, "emission_peak_if_radiative_eV": 2.48, "emission_width_at_300_K_eV": 0.62}}, "structure": {"origin_choice": 2, "cell": {"a": 9.996}, "sites": [["Tm", "16c", 0, 0, 0], ["Ti", "16d", 0.5, 0.5, 0.5], ["O", "8a", 0.125, 0.125, 0.125], ["O", "48f", 0.4176, 0.125, 0.125]], "relaxed_in": "r²SCAN", "starting_structure": "a calculated one from the Materials Project"}, "ground_state": {"method": "r²SCAN", "program": "our DFT code", "energy_above_hull_meV_per_atom": 16, "magnetic_order_without_4f_moments": "none"}, "notes_on_the_results": {"notes": ["Charges from +2 to 0 were calculated, in a supercell of 88 atoms whose images lie 10.0 Å apart. There, at one mean-value k-point, away from Γ, VASP relaxed seven defect structures with PBEsol, and then, with r²SCAN, the best at each charge that the defect held. A relaxation stops, often at its first step in the second functional, once it is predicted to gain under 4 meV more in the first or 8 meV in the second, and that gain is counted. One that runs out of steps may have up to 50 meV left. The size correction (after Kumagai and Oba) uses a static permittivity of over 200. Of two sites it is on the one that is lowest at a charge of +2, by 3.08 eV in PBEsol. Its other charges were started only there, and on another site its levels may differ.", "The level (+2/0) takes more than one electron at once (negative U), and there the charge +1 lies 0.11 eV higher.", "At a charge of +2, its 2 nearest Ti (at first 1.95 Å away) move about 0.25 Å outwards. At a charge of 0, its 2 nearest Ti (at first 1.95 Å away) move about 0.05 Å outwards.", "At a charge of 0 the defect can capture a hole from the valence-band top, which frees 3.45 eV. The atoms then move, by 5.5 amu^½ Å in mass-weighted distance, and give 0.97 eV to phonons, so the emission peaks at 2.48 eV. Of that relaxation, 0.28 eV is the correction for the cell's size, mostly for the ions' polarisation beyond it. The motion and its forces are only those within the cell. By the forces that set off that motion, the phonons' mean energy is 56 meV, and so the Huang–Rhys factor is 17. That makes the band 0.55 eV wide at half its height in the cold, and 0.62 eV at 300 K. The two states' parabolas cross 1.6 eV up, which is the classical barrier to capture without light. Any error in HSE06's gap passes into these energies. This capture is at the level (+1/0), 3.45 eV above the valence-band top and 0.96 eV below the conduction-band bottom. That isn't among the levels above, since the state at a charge of +1 misses being stable by 0.11 eV where it comes nearest. In that state, with one unpaired electron and 86% of the atoms' spin on four Ti, its 2 nearest Ti (at first 1.95 Å away) move about 0.25 Å outwards. Stiff modes rule the phonons' mean energy, and far softer ones the atoms' motion, so that Huang–Rhys factor can't be trusted. The hole is taken from its band's edge, though by this method it first traps itself in this crystal, by 0.43 eV, which would lower the zero-phonon line by as much. In our tests in GaN, this method's emission peaks were 0.15 to 0.9 eV too low.", "No run was made at a negative charge, since the search stops where PBEsol shows no level of the defect's own for more electrons, so such a state isn't ruled out. Not every starting structure settled in the search for a distortion that traps an electron at a charge of +2, so a lower state at a charge of +1 may have been missed.", "These further numbers aren't settled. At a charge of +1 the search for a trapped electron found one that is bound by 0.65 eV, but without the electron that structure relaxes in PBEsol to 0.19 eV below the counted one at +2. The distortion that traps the electron costs 0.98 eV, so that its light would peak at 2.79 eV.", "O₂ is taken as no richer than at 1000 K and 1 bar, and all else is at 0 K. With the Fermi level less than 2.72 eV above the valence-band top its energy is below zero, so it would form until it had pushed the Fermi level back.", "The remaining notes are on the crystal's structure and ground state.", "The crystal lies 16 meV per atom above another structure of this formula, one from the Materials Project in space group P2_1."]}, "run_times": {"this_property": ["Our DFT code, r²SCAN single point (22 atoms, 4×4×4 k-mesh): 8 s on 4 vCPUs (AMD EPYC).", "Our DFT code, HSE06 single point with band energies (22 atoms, 3×3×3 k-mesh, bands at 1 k-point): 32 s on 16 vCPUs (AMD EPYC).", "Our DFT code, r²SCAN single point with band energies (22 atoms, 4×4×4 k-mesh, bands at 4 k-points): 5 s on 4 vCPUs (AMD EPYC).", "Our DFT code, r²SCAN DFPT Γ-point phonons, permittivity and Born charges with their ground state (22 atoms, 4×4×4 k-mesh, 6×6×6 k-mesh for the field's response in a reduced basis): 6.0 min on 16 vCPUs (AMD EPYC).", "pydefect, finite-size charge corrections, 12 runs: 2 to 4 s each on 4 vCPUs, summing to 32 s.", "Its runs, timed or not, include those on the perfect crystal, and any on an element, but not those behind its hull of competing phases."]}}